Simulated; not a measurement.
{"formula": "DyOF", "space_group": "R-3m", "property": "band gap", "method": {"name": "HSE06, without phonons or spin–orbit coupling", "program": "our DFT code"}, "notes": ["HSE06's band edges were sought on its k-mesh, at points where the ground state's bands lie at or near their edges, and where its own levels pointed to a narrower gap. So a place that symmetry doesn't fix is usually taken from those bands, and is only rough.", "Real 4f levels can lie within the gap, and absorb light below it.", "Coordinates of k are in the reciprocal axes of the conventional cell.", "The remaining notes are on the crystal's structure and ground state.", "Dy is calculated as trivalent, with its 4f electrons held in the core, so their moment and levels are left out. Its PAW file is pslibrary's, regenerated with an added f projector that was set by agreement with VASP."], "caution": "The crystal's structure or ground state is in some doubt; see the notes after the results.", "structure": {"cell": {"a": 3.789, "c": 18.845}, "sites": [["Dy", "6c", 0, 0, 0.2417], ["O", "6c", 0, 0, 0.1213], ["F", "6c", 0, 0, 0.3696]], "relaxed_in": "r²SCAN", "starting_structure": "a calculated one from the Materials Project"}, "values": {"band_gap_eV": 6.66, "gap_type": "direct", "valence_top_at": "near k = (0.34, 0.34, 0)", "conduction_bottom_at": "near k = (0.34, 0.34, 0)", "least_direct_gap_eV": 6.66}, "ground_state": {"method": "r²SCAN", "program": "our DFT code", "energy_above_hull_meV_per_atom": 0, "band_gap_eV": 5.54, "magnetic_order_without_4f_moments": "none"}, "notes_on_the_results": {"notes": ["The valence bands are as high at a point near k = (0.34, 0.32, 0.42), to within 0.01 eV.", "The remaining notes are on the crystal's structure and ground state.", "Learned potentials relaxed some other structures of this formula and put them higher, and DFT didn't calculate them, so one may still be lower."], "on_the_method": {"known_error": "In our tests on 19 crystals other than halides to which it gave over 6 eV, HSE06 missed the measured gap, mostly an edge of absorption, by 0.65 eV on average, and was usually too narrow."}}, "run_times": {"this_property": ["Our DFT code, HSE06 single point with band energies (6 atoms, 64 k-points, bands at 3 k-points): 16 s on 16 vCPUs (AMD EPYC)."]}}